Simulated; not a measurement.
{"formula": "MnAuSe4", "space_group": "P2/m", "property": "magnetic ground state among collinear orders", "method": {"name": "r²SCAN", "program": "dft", "known_error": "On metals of V to Ni other than oxides and halides in our tests, it told rightly whether a magnet has a net moment or is an antiferromagnet in 82 of 96, made strong magnets' net moments 14% too large on average, and gave moments to 13 of 22 that have no magnetic order. Its competing phases and elements may have used any of our builds. Put on one zero, their energies agreed within 0.13 meV per atom in nine of ten, but about one magnetic run in fifty ended in another state."}, "notes": ["The moments are spins alone, and a site's is that within a sphere whose radius is about 0.4 of its atom's shortest bond.", "A label such as Se2 counts that element's sites, in the structure's order.", "The values with spin–orbit coupling rest on a further run, with no atom moved and the spins started along c. All the others leave it out.", "The polarisation is averaged over about 0.1 eV.", "In our tests r²SCAN made most magnetic metals' net moments too large, a few by over half. A weak moment can be several times too large, and even a large one may not be real.", "Without a U, r²SCAN can turn an insulating sulfide or selenide with moments into a metal, as r²SCAN did GaV₄S₈ in our tests, though most such metals had no gap in HSE06 either."], "caution": "Some of these results are doubtful; see the notes after them.", "structure": {"cell": {"a": 5.163, "b": 3.745, "c": 7.225, "beta": 91.64}, "sites": [["Mn", "1a", 0, 0, 0], ["Au", "1f", 0, 0.5, 0.5], ["Se", "2m", 0.2097, 0, 0.3302], ["Se", "2n", 0.3199, 0.5, 0.895]], "relaxed_in": "r²SCAN", "starting_structure": "a calculated one, made by putting other elements into a structure from the Materials Project or the Crystallography Open Database and relaxing it with the learned potential PET-OMat"}, "values": {"magnetic_order": "ferromagnetic", "kind_of_order_is_decided_in_this_method": false, "net_moment_μB_per_formula_unit": 4.0, "magnetisation_T": 0.33, "site_moments_μB": {"Mn": 3.96, "Se2": -0.06}, "spin_polarisation_at_fermi_level_percent": 93, "whole_band_gap_of_the_insulating_spin_eV": 0.28, "with_spin_orbit": {"sizes_of_spin_moments_μB": {"Mn": 3.97}, "net_spin_moment_μB_per_formula_unit": 4.0}, "without_it_on_the_same_k_points": {"sizes_of_spin_moments_μB": {"Mn": 3.97}, "net_spin_moment_μB_per_formula_unit": 4.0}, "list_of_orders": [{"order": "parallel spins", "energy_meV_per_magnetic_atom": 0}, {"order": "spins opposed in none of the Mn–Mn pairs at 3.74 Å, none at 5.16 Å and half at 7.22 Å", "energy_meV_per_magnetic_atom": 5.5}, {"order": "spins opposed in none of the Mn–Mn pairs at 3.74 Å, none at 5.16 Å and all at 7.22 Å", "energy_meV_per_magnetic_atom": 22}, {"order": "spins opposed in all of the Mn–Mn pairs at 3.74 Å, all at 5.16 Å and none at 7.22 Å", "energy_meV_per_magnetic_atom": 25}]}, "ground_state": {"method": "r²SCAN", "program": "dft", "energy_above_hull_meV_per_atom": 31}, "notes_on_the_results": {"notes": ["By their coarse meshes of k-points, the list's energies can be several meV off.", "The magnetic order is undecided, since the lowest states are too close to rank with confidence. One of them has opposed spins and no net moment, and the values are for another.", "This is the lowest state found from ten collinear starts. The list's distances and energies, per Mn, are from rougher runs with fewer k-points, on the structure relaxed from parallel spins. With the two compared states relaxed and with the full k-points, the best other state lies 1.6 meV per Mn higher. The best other state turns over less often than the simplest orders do, as with two layers up and two down, or unevenly, as with one spin in four. Against parallel spins, the lowest of the simplest lies at +14.7 meV per Mn with the full k-points. The list leaves out further states, from +29 up.", "It is a half-metal, with its gap in the minority spin. The polarisation's average reaches an edge of that gap, so the polarisation isn't a half-metal's 100% in the other spin, and the crystal may only be near one."]}}